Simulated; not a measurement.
{"formula": "Mn2Cu3Ge", "space_group": "P6_3/mmc", "property": "magnetic moments under pressure", "method": {"name": "r²SCAN, from cells of slightly less and more volume with the shape and atoms relaxed, at 0 K", "program": "dft", "known_error": "In our tests of r²SCAN on three strongly magnetic metals, the net moment's fall with pressure was within 12% of the measured one in two of them, but three times too small in YFe₂, and in 29 crystals whose d ln m/d ln V was 1 or more, another meta-GGA found no magnetic order in half, and typically differed by a factor of two in the rest."}, "notes": ["r²SCAN can give V, Cr or Mn moments that are too large, or that the real metal lacks, and may then make it far too soft. In one test, on ten metals in which a third or more of the atoms were of those elements and had at least 1 μB, three bulk moduli were 24 to 43% below the measured ones, and the rest within 18%.", "The remaining notes are on the crystal's structure and ground state.", "r²SCAN can give a metal moments that are too large, or that the real one lacks, and can choose the wrong order.", "r²SCAN's large moments on Mn made several metals' volumes over 5% too large in our tests."], "caution": "The crystal's structure or ground state is in some doubt; see the notes after the results.", "values": {"log_moment_slope_with_log_volume": 0.43, "hydrostatic_bulk_modulus_GPa": 122}, "structure": {"cell": {"a": 4.882, "c": 7.794}, "sites": [["Mn", "4f", "1/3", "2/3", 0.0624], ["Cu", "6h", 0.8286, 0.6572, 0.25], ["Ge", "2a", 0, 0, 0]], "relaxed_in": "r²SCAN", "starting_structure": "a calculated one from the Materials Cloud three-dimensional crystals database, as copied in the data set Massive Atomic Diversity"}, "ground_state": {"method": "r²SCAN", "program": "dft", "energy_above_hull_meV_per_atom": 0, "magnetic_order": "antiferromagnetic"}, "notes_on_the_results": {"notes": ["With 2% less and more volume (steps of 0.02 in ln V), and the shape and atoms relaxed, in the same magnetic order, the pressure changes by +2.55 and −2.32 GPa, which is a bulk modulus of 122 GPa. Each 1% of volume changes a by 0.35% and c by 0.31%.", "The integral of the spin density's size, which is 1.48 μB per atom, changes by −0.88% when squeezed and by +0.84% when stretched, so d ln m/d ln V is 0.43.", "The remaining notes are on the crystal's structure and ground state.", "In its magnetic order, a distortion strains the crystal by up to 0.7% and shifts atoms by up to 0.03 Å, which is averaged out in the structure that is given."]}, "run_times": {"this_property": ["r²SCAN relaxation in a fixed cell, 6 runs (24 atoms, 280 k-points, spin-polarised): from 54 s (1 step) to 2.0 min (4 steps) on 16 vCPUs (AMD EPYC), summing to 9.0 min."]}}